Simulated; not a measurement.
{"formula": "MgSiO3", "space_group": "Pbca", "property": "Seebeck coefficient against doping and temperature", "of": {"carriers": "electrons"}, "method": {"name": "Boltzmann equation at a constant relaxation time, on HSE06's bands without spin–orbit coupling, as our own script fitted them to its levels and r²SCAN's", "program": "The DFT code and BoltzTraP2 26.3.1", "known_error": "In our only tests with gaps over 1 eV in r²SCAN, on three oxides and TiCoSb, whose gaps reach 2.2 eV, it fell short of all 14 measured coefficients, typically by a third. Those tests were with spin–orbit coupling. Our checks add no k-points between the lines that a note describes, so a value can occasionally be off by several times what they show, above all where many bands cross near an edge, as in a supercell."}, "notes": ["Each mass is that of one parabolic band with as many electrons and the same conductivity or Seebeck coefficient.", "The values without an axis are for grains of all orientations side by side.", "While one sign of carrier conducts, the coefficient depends on how the relaxation time changes with energy, and not on its length. The second set of values has scattering in proportion to the density of states, which in doped crystals missed measurements by more, nearly always falling short, and sometimes had the wrong sign.", "The highest power factor is sought among the dopings of 10¹⁷ to 10²¹ per cm³ that give the coefficient the carriers' own sign, and leave the Fermi level within 0.5 eV of the gap.", "Doping only moves the Fermi level in the static crystal's bands, which is crude at 10²¹ per cm³. Phonon drag and polarons are left out, and whether the crystal can be so doped or so heated isn't calculated.", "The remaining notes are on the crystal's structure and ground state.", "The gap in r²SCAN is typically 20 to 30% too narrow, by our tests."], "caution": "Some of these results are doubtful; see the notes after them.", "structure": {"cell": {"a": 5.174, "b": 18.238, "c": 8.811}, "sites": [["Mg", "8c", 0.1359, 0.1241, 0.1543], ["Mg", "8c", 0.143, 0.1232, 0.5128], ["Si", "8c", 0.0497, 0.7284, 0.6582], ["Si", "8c", 0.2004, 0.0265, 0.8373], ["O", "8c", 0.0327, 0.6833, 0.1596], ["O", "8c", 0.0412, 0.6889, 0.4973], ["O", "8c", 0.1062, 0.5525, 0.6939], ["O", "8c", 0.1674, 0.1969, 0.7213], ["O", "8c", 0.1882, 0.5674, 0.9827], ["O", "8c", 0.1987, 0.5623, 0.3402]], "relaxed_in": "r²SCAN", "starting_structure": "a measured one from the Crystallography Open Database"}, "values": {"net_doping_per_cm3": [1e+18, 1e+19, 1e+20, 1e+21], "seebeck_coefficient_microvolt_per_K": {"300 K": [-386, -197, -61, null], "600 K": [-476, -282, -112, null], "900 K": [-529, -333, -151, null]}, "seebeck_coefficient_with_scattering_by_density_of_states_microvolt_per_K": {"300 K": [-342, -158, -40, null], "600 K": [-430, -237, -78, null], "900 K": [-481, -285, -110, null]}, "seebeck_coefficient_by_axis_microvolt_per_K": {"a": {"300 K": [-386, -197, -60, null], "600 K": [-476, -281, -112, null], "900 K": [-530, -333, -152, null]}, "b": {"300 K": [-386, -197, null, null], "600 K": [-477, -282, null, null], "900 K": [null, null, null, null]}, "c": {"300 K": [-386, -197, -60, null], "600 K": [-476, -281, -111, null], "900 K": [-529, -333, -152, null]}}, "conductivity_over_relaxation_time_1e18_per_ohm_m_s": {"300 K": [0.064, 0.64, 6.2, null], "600 K": [0.063, 0.63, 6.1, null], "900 K": [0.062, 0.62, 6.0, null]}, "conductivity_over_relaxation_time_by_axis_1e18_per_ohm_m_s": {"a": {"300 K": [0.069, 0.69, 6.7, null], "600 K": [0.068, 0.68, 6.6, null], "900 K": [0.066, 0.66, 6.5, null]}, "b": {"300 K": [0.06, 0.6, null, null], "600 K": [0.059, 0.59, null, null], "900 K": [null, null, null, null]}, "c": {"300 K": [0.063, 0.63, 6.1, null], "600 K": [0.062, 0.62, 6.0, null], "900 K": [0.061, 0.61, 5.9, null]}}, "fermi_level_above_the_conduction_band_bottom_eV": {"300 K": [-0.05, 0.02, 0.17, null], "600 K": [-0.16, -0.03, 0.16, null], "900 K": [-0.28, -0.1, 0.14, null]}, "conductivity_mass_in_electron_masses": {"300 K": [0.44, 0.44, 0.45, null], "600 K": [0.45, 0.45, 0.46, null], "900 K": [0.46, 0.46, 0.47, null]}, "seebeck_mass_in_electron_masses": {"300 K": [0.43, 0.43, 0.45, null], "600 K": [0.44, 0.44, 0.44, null], "900 K": [0.44, 0.44, 0.44, null]}, "highest_power_factor_over_relaxation_time_1e10_W_per_m_K2_s": {"300 K": null, "600 K": 7.8, "900 K": 14}, "doping_at_that_power_factor_per_cm3": {"300 K": null, "600 K": 7e+19, "900 K": 1e+20}, "seebeck_coefficient_at_that_power_factor_microvolt_per_K": {"300 K": null, "600 K": -133, "900 K": -138}, "gap_of_these_bands_eV": 6.76}, "ground_state": {"method": "r²SCAN", "program": "dft", "energy_above_hull_meV_per_atom": 0, "magnetic_order": "none"}, "notes_on_the_results": {"notes": ["The bands are r²SCAN's, corrected by a fit to HSE06's own levels at 34 k-points. Near the edges the fit misses a point that is left out of it by about 1 meV, on average.", "The bands have a gap of 6.76 eV, against a gap of 5.69 eV in r²SCAN.", "These bands leave out spin–orbit coupling, which in so large a cell could need more than the 108 GiB of memory that we gave a run. It would change the coefficient wherever it splits or moves a band's edge. In the DFT code's r²SCAN, the bands have a gap of 5.69 eV with it, and a gap of 5.69 eV without.", "The sums count the calculated bands' states within 1.2 eV of the band edges, with BoltzTraP2's limit on the Fermi function's argument (fd._FD_XMAX) set to 60. For the second set, our script finds the mean squared velocity at each energy in bins of 0.005 meV, on up to eight randomly shifted k-meshes.", "BoltzTraP2 interpolated the bands from 378 k-points that symmetry leaves distinct, and misses further points near the edges by about 1 meV. The crystal's lattice planes lie up to 18.2 Å apart, so each k-point near a band edge was put on a line of 16 across the zone, at right angles to those planes. As a check, the sums were repeated with lines of half as many, and with a Fourier series that is smoother from one line to the next, each time with other random shifts. That changes the given tables of Seebeck coefficients and conductivities by 5% or less, with a coefficient's size taken as at least 86 μV/K and at most 500. Any that it changes by over 5%, or doesn't give, is null, as is an axis's coefficient wherever its conductivity is. So is any mass or power factor that rests on one, or itself changes by over 10%, or whose best doping isn't settled.", "A Seebeck coefficient is also null where the Fermi level would lie over 0.5 eV beyond the gap, which wasn't calculated."]}, "run_times": {"this_property": ["r²SCAN single point with band energies, 4 runs (80 atoms, 12 k-points): from 15 s (bands at 4 k-points) to 51 s (bands at 51 k-points) on 16 vCPUs (AMD EPYC), summing to 2.1 min.", "Gaussian-process model of a hybrid's correction to the bands, 3 runs: 1 to 2 s each on 4 vCPUs (AMD EPYC), summing to 5 s.", "HSE06 single point with band energies, 5 runs (80 atoms, 6 k-points, bands at 6 k-points, light settings): 26 to 39 s each on 32 vCPUs (AMD EPYC), summing to 2.9 min.", "r²SCAN single point with band energies, 5 runs (80 atoms, 12 k-points): from 1.9 min to 6.6 min (both of those: bands at 62 k-points) on 16 vCPUs (Intel Xeon), summing to 18 min.", "BoltzTraP2, band interpolation and Boltzmann transport, 3 runs (80 atoms, 40 bands): from 39 s (210 irreducible k-points) to 72 s (378 irreducible k-points) on 4 vCPUs (AMD EPYC), summing to 2.8 min.", "Together these used 6.9 vCPU-hours."]}}